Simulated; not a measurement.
{"formula": "Ca2NiCoN2", "space_group": "Pmmm", "property": "Bader charges", "method": {"name": "r²SCAN, with Bader's analysis of the density", "program": "our DFT code", "known_error": "In our tests on over 100 crystals, our DFT code's and VASP's mean charges of an element differed by 0.01 e in the median, and by about 0.3 e at most, in perchlorates, where our DFT code's match a calculation with all the electrons."}, "notes": ["Sites are numbered by element in the order of the structure's list, and are given only where an element's atoms differ by 0.05 e or more.", "A Bader charge is not an oxidation state: in a salt it's usually smaller, and in an alloy it also counts how the atoms share the space.", "Our own script averages the atoms' charges, and gives any maximum of the density on a bond between two like atoms of a non-metal or metalloid to those atoms.", "The remaining notes are on the crystal's structure and ground state.", "r²SCAN can choose the wrong magnetic order, or give one to a crystal that really has none."], "caution": "The crystal's structure or ground state is in some doubt; see the notes after the results.", "values": {"mean_charges_e": {"Ca": 1.43, "Ni": 0.09, "Co": 0.18, "N": -1.57}, "charges_of_unlike_sites_e": {"N1": -1.53, "N2": -1.61}, "mean_basin_volumes_Å3": {"Ca": 12.6, "Ni": 17.7, "Co": 17.9, "N": 13.9}}, "structure": {"cell": {"a": 3.55, "b": 3.547, "c": 7.036}, "sites": [["Ca", "2q", 0, 0, 0.2486], ["Ni", "1f", 0.5, 0.5, 0], ["Co", "1h", 0.5, 0.5, 0.5], ["N", "1b", 0.5, 0, 0], ["N", "1g", 0, 0.5, 0.5]], "relaxed_in": "r²SCAN", "starting_structure": "a calculated one from the Open Quantum Materials Database"}, "ground_state": {"method": "r²SCAN", "program": "our DFT code", "energy_above_hull_meV_per_atom": 0, "magnetic_order": "antiferromagnetic"}, "notes_on_the_results": {"notes": ["The remaining notes are on the crystal's structure and ground state.", "In its magnetic order, a distortion shifts atoms by up to 0.01 Å, which is averaged out in the structure that is given.", "Calculated moments can open a gap as narrow as this crystal's in one that is really a metal, as r²SCAN's do in TaSe₂, though a real gap may also be wider."]}, "run_times": {"this_property": ["Our DFT code, r²SCAN single point with Bader charges (24 atoms, 192 k-points, spin-polarised): 43 s on 16 vCPUs (AMD EPYC)."]}}